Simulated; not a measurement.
{"formula": "Pb3SnTe4", "space_group": "Pmn2_1", "property": "orbital make-up of the electronic states", "method": {"name": "r²SCAN+rVV10, with Löwdin's projections of the states", "program": "our DFT code", "known_error": "In our tests on 61 crystals, our DFT code and VASP agreed within 0.05 eV on a centre and 1 point on a share nine times in ten, but another choice of orbitals often changes a share by 10 to 60% of itself, and typically moves a centre by 0.1 eV, or by 0.3 for an early metal's d and 0.7 for a metal's p."}, "notes": ["Our DFT code projects the states on free atoms' orbitals, made orthogonal by Löwdin's method, and our own script averages over energy, so counts and shares are approximate.", "A shell's centre is the mean energy of the middle 80% of its filled states, over all its element's atoms, and its marks are the means around their 10% and 90% points. Its count includes its share of the bonds, so a formally empty shell has one too.", "Energies are from the valence-band top, and states are counted down to −17 eV. A shell may have gaps between its marks, so its centre is a mean and needn't be a level. Weight in a distant band can pull a mark far out, and the centre too.", "The shares of the highest filled and the lowest empty state are means over any states that are degenerate with them. Those within 0.3 eV can differ, since a flatter band nearby can outweigh that state.", "The rest of the states lies in shells that aren't named, such as most elements' outer s, or in no orbital, as between the atoms.", "These states are calculated without spin–orbit coupling, which would split Pb 6p, Sn 5p and Te 5p, and could mix or swap the make-up of the band edges.", "The remaining notes are on the crystal's structure and ground state.", "The ground state's two gaps alone don't show whether spin–orbit coupling has inverted the bands.", "Without spin–orbit coupling, the gap in r²SCAN+rVV10 of a compound of Pb, Bi or Po can be far wider than the real one, as it is in PbTe and Bi₂Te₃.", "With spin–orbit coupling a gap in r²SCAN+rVV10 is usually too narrow, unless the bands are inverted, so it needn't be nearer the real one than the gap without."], "caution": "The crystal's structure or ground state is in some doubt; see the notes after the results.", "structure": {"cell": {"a": 8.939, "b": 10.896, "c": 6.515}, "sites": [["Pb", "2a", 0, 0.1804, 0], ["Pb", "4b", 0.2262, 0.6602, 0.0023], ["Sn", "2a", 0, 0.8448, 0.514], ["Te", "2a", 0, 0.1789, 0.4941], ["Te", "2a", 0, 0.8781, 0.9784], ["Te", "4b", 0.2256, 0.6465, 0.493]], "relaxed_in": "r²SCAN+rVV10", "starting_structure": "a calculated one from the Alexandria database"}, "values": {"filled_shells": {"Pb 6s": {"electrons_per_atom": 1.9, "centre_eV": -7.9, "lower_mark_eV": -10.4, "upper_mark_eV": -2.7}, "Pb 6p": {"electrons_per_atom": 1.8, "centre_eV": null, "lower_mark_eV": null, "upper_mark_eV": -1.3}, "Sn 5s": {"electrons_per_atom": 1.9, "centre_eV": -6.04, "lower_mark_eV": -9.3, "upper_mark_eV": -1.0}, "Sn 5p": {"electrons_per_atom": 1.9, "centre_eV": null, "lower_mark_eV": null, "upper_mark_eV": -1.0}, "Te 5s": {"electrons_per_atom": 1.8, "centre_eV": -10.91, "lower_mark_eV": -11.9, "upper_mark_eV": -7.3}, "Te 5p": {"electrons_per_atom": 4.4, "centre_eV": -2.26, "lower_mark_eV": -5.2, "upper_mark_eV": -0.7}}, "shares_within_0.3_eV_of_the_valence_band_top_percent": {"Te 5p": 67, "Pb 6s": 9, "Sn 5s": 9, "Pb 6p": 8, "Sn 5p": 5, "Te 5s": 1, "the rest": 2}, "shares_within_0.3_eV_of_the_conduction_band_bottom_percent": {"Pb 6p": 56, "Sn 5p": 15, "Te 5p": 15, "Te 5s": 6, "Pb 6s": 2, "Sn 5s": 1, "the rest": 5}, "shares_of_the_highest_filled_state_percent": {"Te 5p": 60, "Sn 5s": 11, "Pb 6p": 10, "Pb 6s": 9, "Sn 5p": 7, "Te 5s": 1, "the rest": 2}, "shares_of_the_lowest_empty_state_percent": {"Pb 6p": 69, "Te 5p": 10, "Sn 5p": 9, "Te 5s": 4, "Pb 6s": 2, "Sn 5s": 2, "the rest": 4}}, "ground_state": {"method": "r²SCAN+rVV10", "program": "our DFT code", "energy_above_hull_meV_per_atom": 155, "magnetic_order": "none"}, "notes_on_the_results": {"notes": ["Part of Pb 6p lies far down, among the s bands, which pull its lower mark down to −9.9 eV, and can pull its centre too, which comes out at −3.29 eV, so neither is given as a value.", "Part of Sn 5p lies far down, among the s bands, which pull its lower mark down to −9.4 eV, and can pull its centre too, which comes out at −3.07 eV, so neither is given as a value.", "The remaining notes are on the crystal's structure and ground state.", "Another structure of this formula, one from the Materials Project in space group P4/mmm, lies 151 meV per atom below the crystal."]}, "run_times": {"this_property": ["Our DFT code, r²SCAN+rVV10 single point with density of states (16 atoms, 60 k-points, 315-point k-mesh for the density of states): 59 s on 16 vCPUs (AMD EPYC)."]}}